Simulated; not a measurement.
{"material": "amorphous B₆₉Al₂₆Si₅ oxynitride with 18% N", "family": "silicate glasses and oxynitrides", "design": {"base": "B", "second": "Si", "second_percent": 5, "third": "Al", "third_percent": 26, "fourth": null, "fourth_percent": 0, "nitrogen": 18}, "nominal_atomic_percent": {"Al": 10.84, "B": 28.76, "N": 10.5, "O": 47.82, "Si": 2.08}, "method": "One cell of this glass, which learned potentials quenched from the melt and DFT then relaxed. One cell's values scatter about the glass's. Springs kept the hot anions from pairing. So fast a quench leaves more disorder than a real glass has, and the composition may really crystallise or unmix. VASP then calculated the cells in r²SCAN+rVV10 at one k-point, without spin. A cell counts as relaxed if no force is over 0.15 eV/Å. A learned potential proposes how the ions follow a strain or a field, and directions in which it slides are pinned. That can leave one cell's modulus a fifth too high. The moduli are Voigt's averages, an upper bound. Neighbours are counted within 1.32 times the cation's usual distance to its three nearest anions, and their means are over the cations. The mean bond length averages each kind of bond's median. The formation energy is from the elements' crystals and molecules, whose runs had their own cutoff and k-meshes, with no correction. The electrons' responses are plain r²SCAN's. The spectrum is of independent electrons on a finer mesh, with the empty bands raised by HSE06's shift. Tauc's line is fitted where α is 30,000 to 200,000 per cm, and no gap is given where it ends well below the cells' lowest transitions. The index is at 633 nm, from ε∞ in a finite field, with that spectrum's dispersion.", "check_against_measurements": {"summary": "Against measurements on dense films and bulk glasses of oxides and oxynitrides, this method's mean error, and its root-mean-square error in a change, were: density 1% low and 5% (45 cases); Young's modulus 18% low and 21% (29 cases); index 1% high and 3% (34 cases); dielectric constant κ 3% low and 37% (76 cases); Tauc gap 13% low and 23% (31 cases, and 1 with no value). Over amorphous materials of all sorts, they were 1% high and 2% for 50 bond lengths, and 1% high and 13% for 53 coordination numbers. No formation energy or thermal conductivity was compared.", "properties": {"density": {"bar": "met", "least_change_taken_as_resolved": "12%"}, "Young's modulus": {"bar": "missed, with an error in a change of 21% (23% among films), against a bar of 11% and 64% for predicting no change", "least_change_taken_as_resolved": "26%"}, "refractive index": {"bar": "missed, with an error in a change of 4.1% among films, against a bar of 3.5% and 19% for predicting no change", "least_change_taken_as_resolved": "7%"}, "dielectric constant κ": {"bar": "missed, with an error in a change of 37% (45% among films), against a bar of 15% and 90% for predicting no change", "least_change_taken_as_resolved": "57%"}, "Tauc gap": {"bar": "missed, with an error in a change of 23%, against a bar of 9% and 39% for predicting no change", "least_change_taken_as_resolved": "26%"}, "mean bond length": {"bar": "missed, with an error in a change of 2.7% among films, against a bar of 2% and 22% for predicting no change", "least_change_taken_as_resolved": "4%"}, "mean coordination number": {"bar": "missed, with an error in a change of 13% (15% among films), against a bar of 10% and 69% for predicting no change", "least_change_taken_as_resolved": "17%"}}}, "atoms_in_the_cell": {"Al": 11, "B": 30, "N": 11, "O": 49, "Si": 2}, "density_g_per_cm3": 2.201, "youngs_modulus_gpa": 71.218, "mean_coordination": 3.395, "mean_bond_length_angstrom": 1.546, "formation_energy_ev_per_atom": -2.355, "static_dielectric_constant": 4.867, "refractive_index": 1.587, "tauc_gap_ev": 5.913, "bulk_modulus_gpa": 42.857, "shear_modulus_gpa": 29.115, "electronic_dielectric_constant": 2.477, "hse06_gap_between_levels_at_gamma_ev": 5.424, "failures": [], "structure_from_the_learned_potential": {"cubic_cell_side_angstrom": 10.631, "positions_angstrom": {"Al": [[3.167, 1.064, 9.458], [3.92, 3.432, 8.541], [0.062, 2.424, 2.322], [7.653, 1.44, 6.251], [5.686, 5.035, 6.165], [6.47, 1.449, 9.066], [1.122, 6.92, 9.03], [5.146, 3.339, 0.15], [3.009, 5.83, 4.367], [3.115, 8.883, 0.027], [8.214, 8.579, 6.093]], "B": [[7.734, 10.078, 10.502], [4.799, 9.573, 8.702], [0.299, 4.389, 4.134], [7.695, 10.034, 2.421], [2.028, 0.402, 1.343], [1.454, 2.746, 5.763], [5.118, 7.414, 9.985], [1.868, 1.153, 7.394], [1.115, 9.557, 8.814], [6.92, 1.35, 3.674], [2.651, 5.074, 10.611], [5.343, 7.606, 7.419], [2.518, 8.455, 4.189], [6.343, 5.373, 9.316], [9.865, 2.019, 4.649], [7.003, 1.451, 1.232], [8.264, 7.816, 3.4], [10.554, 4.629, 6.522], [3.819, 3.766, 5.643], [9.679, 8.586, 9.772], [6.057, 9.754, 6.795], [6.54, 3.576, 2.383], [1.599, 7.137, 6.257], [2.389, 2.809, 0.68], [9.531, 6.285, 0.043], [1.381, 10.393, 3.501], [1.088, 3.106, 8.186], [10.327, 2.752, 10.338], [0.242, 9.134, 5.182], [1.844, 4.626, 2.129]], "N": [[6.772, 2.118, 2.468], [7.507, 0.096, 1.154], [0.883, 3.621, 6.868], [1.607, 3.302, 1.761], [3.227, 3.729, 10.472], [9.035, 5.359, 0.784], [10.168, 7.227, 9.905], [5.061, 8.182, 8.717], [2.464, 1.39, 0.445], [0.277, 3.216, 9.295], [2.382, 2.249, 8.21]], "O": [[9.316, 1.784, 5.822], [0.939, 7.321, 7.365], [8.566, 8.984, 10.394], [5.172, 6.313, 7.187], [10.063, 4.247, 3.005], [9.72, 5.188, 7.43], [0.262, 10.027, 4.155], [7.379, 5.033, 6.119], [6.645, 2.191, 0.088], [5.702, 8.49, 6.406], [9.829, 2.24, 0.773], [2.343, 5.778, 9.497], [7.454, 4.465, 2.89], [2.444, 6.17, 5.958], [1.467, 1.301, 6.137], [2.328, 5.565, 1.252], [7.299, 10.189, 6.451], [2.565, 9.736, 3.741], [10.425, 9.555, 9.035], [2.169, 9.707, 1.168], [1.912, 8.546, 9.378], [7.13, 2.148, 7.697], [10.513, 5.116, 5.223], [7.074, 10.487, 9.406], [4.717, 1.967, 9.283], [5.181, 10.411, 7.656], [1.441, 8.239, 5.213], [0.526, 2.891, 4.573], [4.017, 10.125, 9.698], [3.255, 7.45, 3.773], [4.304, 7.724, 0.383], [8.965, 6.652, 3.147], [1.833, 10.577, 8.17], [5.465, 4.025, 1.69], [7.695, 7.996, 4.584], [1.644, 5.022, 3.496], [4.423, 4.77, 4.814], [6.653, 1.866, 4.892], [9.908, 9.002, 6.024], [7.531, 5.226, 8.728], [2.752, 3.134, 5.236], [7.283, 0.007, 3.576], [6.038, 6.436, 10.106], [1.313, 0.75, 2.532], [4.509, 3.738, 6.843], [9.54, 1.679, 3.414], [5.413, 4.33, 9.288], [8.225, 8.773, 2.41], [8.111, 7.353, 7.312]], "Si": [[8.197, 5.75, 7.333], [8.809, 5.226, 2.426]]}}, "structure_relaxed_by_dft": {"cubic_cell_side_angstrom": 10.681, "positions_angstrom": {"Al": [[3.179, 1.072, 9.512], [3.936, 3.433, 8.597], [0.077, 2.439, 2.321], [7.696, 1.43, 6.281], [5.682, 5.058, 6.217], [6.486, 1.443, 9.114], [1.131, 6.95, 9.089], [5.182, 3.347, 0.149], [3.023, 5.871, 4.383], [3.123, 8.934, 0.014], [8.29, 8.636, 6.145]], "B": [[7.74, 10.11, 10.553], [4.823, 9.619, 8.727], [0.307, 4.402, 4.15], [7.742, 10.069, 2.421], [2.029, 0.41, 1.343], [1.443, 2.76, 5.799], [5.13, 7.459, 10.017], [1.852, 1.167, 7.449], [1.112, 9.597, 8.859], [6.974, 1.344, 3.687], [2.686, 5.094, 0.002], [5.369, 7.641, 7.457], [2.504, 8.513, 4.214], [6.364, 5.393, 9.352], [9.904, 2.032, 4.66], [7.034, 1.445, 1.237], [8.337, 7.847, 3.406], [10.595, 4.649, 6.541], [3.809, 3.785, 5.685], [9.712, 8.619, 9.817], [6.094, 9.787, 6.818], [6.604, 3.571, 2.381], [1.602, 7.18, 6.293], [2.426, 2.822, 0.699], [9.582, 6.306, 0.039], [1.35, 10.441, 3.502], [1.093, 3.161, 8.229], [10.411, 2.857, 10.382], [0.242, 9.208, 5.239], [1.884, 4.631, 2.161]], "N": [[6.822, 2.111, 2.478], [7.552, 0.09, 1.158], [0.87, 3.637, 6.898], [1.637, 3.311, 1.78], [3.26, 3.748, 10.524], [9.097, 5.357, 0.765], [10.21, 7.258, 9.949], [5.095, 8.228, 8.75], [2.499, 1.402, 0.463], [0.324, 3.356, 9.357], [2.379, 2.256, 8.268]], "O": [[9.352, 1.775, 5.83], [0.959, 7.35, 7.418], [8.588, 9.029, 10.416], [5.177, 6.346, 7.23], [10.143, 4.271, 2.998], [9.746, 5.21, 7.439], [0.239, 10.071, 4.178], [7.378, 5.065, 6.159], [6.662, 2.182, 0.087], [5.754, 8.515, 6.434], [9.92, 2.3, 0.756], [2.35, 5.822, 9.589], [7.527, 4.461, 2.871], [2.423, 6.2, 5.963], [1.45, 1.314, 6.188], [2.381, 5.569, 1.291], [7.349, 10.23, 6.493], [2.539, 9.795, 3.752], [10.47, 9.589, 9.09], [2.171, 9.766, 1.148], [1.915, 8.586, 9.42], [7.178, 2.115, 7.742], [10.559, 5.137, 5.237], [7.027, 10.513, 9.48], [4.735, 1.962, 9.319], [5.199, 10.446, 7.663], [1.448, 8.309, 5.266], [0.522, 2.908, 4.6], [4.017, 10.172, 9.714], [3.239, 7.502, 3.806], [4.323, 7.787, 0.368], [9.004, 6.664, 3.135], [1.814, 10.632, 8.222], [5.521, 4.019, 1.693], [7.84, 8.051, 4.62], [1.674, 5.021, 3.527], [4.422, 4.803, 4.86], [6.708, 1.856, 4.911], [9.98, 9.093, 6.114], [7.557, 5.276, 8.76], [2.754, 3.133, 5.28], [7.334, 10.677, 3.58], [6.02, 6.447, 10.135], [1.282, 0.747, 2.524], [4.499, 3.765, 6.893], [9.598, 1.702, 3.416], [5.454, 4.324, 9.324], [8.26, 8.796, 2.402], [8.161, 7.391, 7.342]], "Si": [[8.226, 5.782, 7.359], [8.877, 5.235, 2.412]]}}, "run_times": ["melt and quench on the learned potential PET-MAD-S 1.6 (with VASP's single points, to correct its pressure), 6 runs (98 to 103 atoms): 8,010 to 8,315 s each on 4 vCPUs (AMD EPYC).", "r²SCAN+rVV10 relaxation in VASP, 6 runs (98 to 103 atoms): 315 to 520 s each on 16 vCPUs (AMD EPYC).", "r²SCAN response to a field in VASP, 4 runs (98 to 103 atoms): 901 to 1,214 s each on 16 vCPUs (AMD EPYC, Intel Xeon).", "r²SCAN+rVV10 force constants in VASP, 4 runs (98 to 103 atoms): 460 to 771 s each on 16 vCPUs (AMD EPYC).", "r²SCAN+rVV10 elastic constants in VASP, 6 runs (98 to 103 atoms): 624 to 1,373 s each on 16 vCPUs (AMD EPYC).", "HSE06 levels in VASP, 4 runs (98 to 103 atoms): 87 to 150 s each on 16 vCPUs (AMD EPYC, Intel Xeon).", "r²SCAN optical spectrum in VASP, 4 runs (98 to 103 atoms): 429 to 630 s each on 16 vCPUs (AMD EPYC).", "r²SCAN response to a field in VASP (again, by damped steps, as the Born charges had missed their sum rule) (101 atoms): 1,775 s on 16 vCPUs (AMD EPYC)."]}